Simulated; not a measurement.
{"formula": "RhCuSb6", "space_group": "C2/m", "property": "orbital make-up of the electronic states", "method": {"name": "r²SCAN+rVV10, with Löwdin's projections of the states", "program": "our DFT code", "known_error": "In our tests on 61 crystals, our DFT code and VASP agreed within 0.05 eV on a centre and 1 point on a share nine times in ten, but another choice of orbitals often changes a share by 10 to 60% of itself, and typically moves a centre by 0.1 eV, or by 0.3 for an early metal's d and 0.7 for a metal's p."}, "notes": ["Our DFT code projects the states on free atoms' orbitals, made orthogonal by Löwdin's method, and our own script averages over energy, so counts and shares are approximate.", "A shell's centre is the mean energy of the middle 80% of its filled states, over all its element's atoms, and its marks are the means around their 10% and 90% points. Its count includes its share of the bonds, so a formally empty shell has one too.", "Energies are from the Fermi level, and states are counted down to −12 eV, or −17 for Sb 5s and Sb 5p. A shell may have gaps between its marks, so its centre is a mean and needn't be a level. Weight in a distant band can pull a mark far out, and the centre too.", "Densities of states are of both spins, and are converged to about 5%, except beside narrow peaks and in dips. Those at the Fermi level are averaged over about 0.1 eV, so beside a steep edge they take in its tail.", "The rest of the states lies in shells that aren't named, such as most elements' outer s, or in no orbital, as between the atoms. Most metals' empty p shells aren't projected on, so their neighbours' counts and shares take in part of that weight.", "These states are calculated without spin–orbit coupling, which would split Sb 5p."], "structure": {"cell": {"a": 13.166, "b": 9.287, "c": 9.348, "beta": 134.68}, "sites": [["Rh", "4e", 0.25, 0.25, 0], ["Cu", "4f", 0.25, 0.25, 0.5], ["Sb", "4i", 0.1531, 0, 0.3111], ["Sb", "4i", 0.1613, 0, 0.0096], ["Sb", "8j", 0.0015, 0.3444, 0.8444], ["Sb", "8j", 0.1543, 0.158, 0.6568]], "relaxed_in": "r²SCAN+rVV10", "starting_structure": "a calculated one from the Alexandria database"}, "values": {"filled_shells": {"Rh 4d": {"electrons_per_atom": 8.4, "centre_eV": -3.18, "lower_mark_eV": -5.2, "upper_mark_eV": -1.7}, "Cu 3d": {"electrons_per_atom": 9.7, "centre_eV": -3.85, "lower_mark_eV": -4.7, "upper_mark_eV": -3.0}, "Sb 5s": {"electrons_per_atom": 1.7, "centre_eV": -9.57, "lower_mark_eV": -12.0, "upper_mark_eV": -4.5}, "Sb 5p": {"electrons_per_atom": 3.3, "centre_eV": -3.44, "lower_mark_eV": -7.5, "upper_mark_eV": -1.1}}, "states_at_the_fermi_level_per_eV_per_atom": 0.41, "mean_states_per_eV_per_atom_in_ranges_from_the_fermi_level": {"−1.5 to 0 eV": 0.35, "−0.3 to 0 eV": 0.36, "0 to 0.3 eV": 0.46, "0 to 1.5 eV": 0.41}, "shares_at_the_fermi_level_percent": {"Sb 5p": 65, "Rh 4d": 11, "Sb 5s": 11, "Cu 3d": 8, "the rest": 4}, "states_at_the_fermi_level_per_eV_per_atom_of_its_element": {"Rh 4d": 0.37, "Cu 3d": 0.26, "Sb 5s": 0.062, "Sb 5p": 0.35}}, "ground_state": {"method": "r²SCAN+rVV10", "program": "our DFT code", "energy_above_hull_meV_per_atom": 76, "magnetic_order": "none"}, "notes_on_the_results": {"notes": ["Within 1.5 eV of the Fermi level the density of states, per eV and atom and averaged over about 0.1 eV, is highest (0.59) at the lower end of that range. Within 1.5 eV of the Fermi level it is lowest (0.16) at −0.80 eV."]}, "run_times": {"this_property": ["Our DFT code, r²SCAN+rVV10 single point with density of states (16 atoms, 6×6×6 k-mesh, 10×10×10 k-mesh for the density of states): 2.7 min on 16 vCPUs (Intel Xeon)."]}}